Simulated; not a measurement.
{"formula": "SrSbS2F", "space_group": "P-1", "property": "point defect", "of": {"defect": "Cl on S's site", "site": ["S", "2i", 0.2186, 0.9615, 0.1909]}, "method": {"name": "HSE06 supercell at one k-point, with the atoms held where r²SCAN+rVV10 left them after a search in PBEsol, and corrected for its size", "program": "VASP 6.6.1, with our DFT code for the band gap and the permittivities, and pydefect 0.10.1 for the correction"}, "notes": ["Charges from +1 to −1 were calculated, in a supercell of 80 atoms whose images lie 11.7 Å apart. There, at one mean-value k-point, away from Γ, VASP relaxed twelve defect structures with PBEsol, and then, with r²SCAN+rVV10, the best at each charge that the defect held. A relaxation stops, often at its first step in the second functional, once it is predicted to gain under 4 meV more in the first or 8 meV in the second, and that gain is counted. One that runs out of steps may have up to 50 meV left. The size correction (after Kumagai and Oba) uses a static permittivity of 10.0 to 14.3 by axis. Of three sites it is on the one that is lowest at a charge of +1, by 0.27 and 0.81 eV in PBEsol. Its other charges were started only there, and on another site its levels may differ. Of the four sites that S has, only three were calculated.", "Only the nearest neighbours are listed, so longer bonds may be left out.", "The remaining notes are on the crystal's structure and ground state.", "The gap in r²SCAN+rVV10 is typically 20 to 30% too narrow, by our tests."], "caution": "Some of these results are doubtful; see the notes after them.", "structure": {"cell": {"a": 5.785, "b": 5.857, "c": 13.34, "alpha": 85.58, "beta": 86.12, "gamma": 89.84}, "sites": [["Sr", "2i", 0.2318, 0.4792, 0.106], ["Sr", "2i", 0.2682, 0.0162, 0.8939], ["Sb", "2i", 0.2295, 0.9635, 0.3688], ["Sb", "2i", 0.2735, 0.5975, 0.6318], ["S", "2i", 0.1599, 0.3813, 0.3772], ["S", "2i", 0.2186, 0.9615, 0.1909], ["S", "2i", 0.2809, 0.5278, 0.8093], ["S", "2i", 0.335, 0.0203, 0.6291], ["F", "2i", 0.0001, 0.2489, 0.9993], ["F", "2i", 0.5, 0.2516, 0.9992]], "relaxed_in": "r²SCAN+rVV10", "starting_structure": "a calculated one from the Open Quantum Materials Database"}, "values": {"host_band_gap_eV": 2.06, "stable_charges": [1, -1], "further_charges_may_be_stable": true, "transition_levels": [{"charges": "+1/-1", "above_valence_band_eV": 1.98, "below_conduction_band_eV": 0.08}]}, "ground_state": {"method": "r²SCAN+rVV10", "program": "our DFT code", "energy_above_hull_meV_per_atom": 0, "magnetic_order": "none"}, "notes_on_the_results": {"notes": ["VASP then ran HSE06 on two of the defect's structures and on the perfect cell, with the atoms held. Those are the states that were stable in r²SCAN or might become so, and the hybrid hasn't tested any other charge. The valence-band top is the perfect cell's highest level, moved by r²SCAN's step from its k-point to the true top, and the gap of 2.1 eV is HSE06's by our DFT code. These values leave out spin–orbit coupling, which hardly changes the ground state's gap.", "As the Fermi level rises through the gap, the defect's charge goes from +1 to −1. (+1/−1) lies 1.98 eV above the valence-band top and 0.08 eV below the conduction-band bottom. It takes more than one electron at once, but there the charge 0 lies 0.04 eV higher by a hydrogen-like estimate, so near that a negative U isn't shown.", "Counting from the valence-band top, the study from r²SCAN+rVV10's energies, in the same gap, has (+1/−1) at 1.92 eV.", "At a charge of +1, it has 1 Sb at 2.82 Å, 4 Sr at 3.13 to 3.22 Å and 4 F at 3.25 to 3.33 Å, where S had 1 Sb at 2.38 Å, 4 Sr at 3.10 to 3.15 Å and 4 F at 3.24 to 3.30 Å. At a charge of −1, it has 1 Sb at 2.93 Å, 5 Sr at 3.11 to 3.92 Å and 4 F at 3.28 Å, where S had 1 Sb at 2.38 Å, 5 Sr at 3.10 to 3.94 Å and 4 F at 3.24 to 3.30 Å, and one Sb atom has moved 0.8 Å away from the defect's site.", "The level (+1/−1) lies so near the conduction-band bottom that the charge −1 may not be stable."], "on_the_method": {"known_error": "Twenty donors' levels were 0.13 eV from measured ones on average, but the eight deeper than 0.1 eV were 0.3 off and the worst 1.2."}}, "run_times": {"this_property": ["Our DFT code, r²SCAN single point (20 atoms, 24 k-points): 19 s on 4 vCPUs (AMD EPYC).", "Our DFT code, r²SCAN single point (20 atoms, 100 k-points): 16 s on 16 vCPUs (AMD EPYC).", "Our DFT code, r²SCAN single point with band energies, 3 runs (20 atoms, 24 k-points): from 8 s (bands at 15 k-points) to 13 s (bands at 70 k-points) on 16 vCPUs (AMD EPYC), summing to 33 s.", "Our DFT code, HSE06 single point with band energies (20 atoms, 24 k-points, bands at 3 k-points): 2.0 min on 32 vCPUs (Intel Xeon).", "Our DFT code, r²SCAN single point with band energies (20 atoms, 50 k-points, bands at 4 k-points): 13 s on 16 vCPUs (Intel Xeon).", "Our DFT code, r²SCAN DFPT Γ-point phonons, permittivity and Born charges with their ground state (20 atoms, 36 k-points, further k-points of its own for the field's response): 4.0 min on 16 vCPUs (Intel Xeon).", "pydefect, finite-size charge corrections, 13 runs: 1 to 3 s each on 4 vCPUs, summing to 30 s.", "Its runs, timed or not, include those on the perfect crystal, and the semilocal search for the defect's structures."]}}